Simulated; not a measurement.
{"title": "SiH₂Cl* → SiH* + HCl(g), at two bonded surface atoms (Ge–SiH₂Cl and Ge–H) on otherwise H-covered Si(110)", "sort": "elimination from an adsorbed fragment", "process": "epitaxy on Si from the vapour, or its doping, pretreatment or contamination", "equation": "SiH₂Cl* → SiH* + HCl(g)", "surface": "H-covered Si(110): unreconstructed. Each dangling bond bears H, except at the reacting site. The site is two bonded surface atoms (Ge and Ge), of which the first bears SiH₂Cl and the second H. In the equation, * marks a group on the surface.", "series": [{"series": "elimination from an adsorbed fragment, as the reaction changes (crystal: Si; face: (110); cover of the other sites: H; site: two bonded surface atoms; site's atoms: Ge and Ge)", "what_changes": "the reaction", "here": "SiH₂Cl* → SiH* + HCl(g), at two bonded surface atoms (Ge–SiH₂Cl and Ge–H)"}, {"series": "elimination from an adsorbed fragment, as the face changes (reaction: SiH₂Cl* → SiH* + HCl(g); crystal: Si; cover of the other sites: H; site's atoms: Ge and Ge)", "what_changes": "the face", "here": "(110), at two bonded surface atoms (Ge–SiH₂Cl and Ge–H)"}, {"series": "elimination from an adsorbed fragment, as the site's atoms change (reaction: SiH₂Cl* → SiH* + HCl(g); crystal: Si; face: (110); cover of the other sites: H; site: two bonded surface atoms)", "what_changes": "the site's atoms", "here": "at two bonded surface atoms (Ge–SiH₂Cl and Ge–H)"}], "method": {"slab": "The slab has 5 atomic layers, and was built at the bulk's r²SCAN+rVV10 lattice constants. Its lowest layer is held, as is the underside's ending of H. The top's reconstruction and cover were chosen, and weren't tested against others. For this record DFT relaxed all but the 24 held atoms of the slab's 87 (Ge₂Si₅₉H₂₅Cl), in a periodic cell of 11.53 by 10.87 Å at 90° (1.25 nm²) that is 25 Å high.", "dft": "Plane-wave PAW DFT in our DFT code, with a cutoff of 510 eV (around which the plane waves fade out), a 2×2 mesh of k-points shifted from Γ by 0.5 and 0.5 of a step, Gaussian smearing of 0.02 eV and a dipole correction. Each gas is one molecule in a box, at the same cutoff. Structures were converged on r²SCAN+rVV10's own forces, to 0.03 eV/Å unless a doubt says otherwise, by our optimiser, in which a learned potential only chooses the next point. Each energy is then a single point with a search for lower electronic states, magnetic ones included. The values in HSE06-D3(BJ), rev-vdW-DF2, RPBE and ωB97M-V are such single points on r²SCAN+rVV10's structures, and not those methods' own minima or saddles. RPBE has no dispersion term, so can put a state that dispersion binds, as it does a large adsorbed molecule, far too high.", "search": "Paths were searched with the potential PET-MAD (PET-MAD-S 1.6, learned from r²SCAN without spin), with D3(BJ) added. From 1 choice of reacting atoms it relaxed 107 poses with the bonds half made, tried to climb from 13 of them to saddles, and drove the bonds from 10 other starts, and found 23 paths, repeats included. 2 of the lowest paths were then tried in DFT. The record gives one that runs downhill from the gas if there is one, and otherwise the lowest, preferring those without side reactions. Each saddle has a negative curvature in DFT, and was followed down on both sides. A lower path, or another reaction altogether, may exist.", "clusters": "A value “on a cluster” is the slab's in ωB97M-V, plus the named method's less ωB97M-V's on H9ClGeSi2, which is cut from each structure around the reacting atoms, with H on its 6 cut bonds. A gas is its own cluster. Those runs are our DFT code's, all-electron and scalar-relativistic, with the functionals in x2c-TZVPPall with added diffuse functions, and with no counterpoise correction. CCSD(T) is on restricted Hartree–Fock orbitals, with a frozen core and frozen natural orbitals, in x2c-TZVPPall, and MP2 adds the step to x2c-QZVPPall with diffuse functions, without extrapolating. Whatever the cluster leaves out, such as most of a molecule's binding by dispersion, stays the hybrid's. As a test of the cut, the change from r²SCAN+rVV10 to ωB97M-V in the barrier differs by 0.05 eV between cluster and slab, or 2% of that value.", "zero_point_terms": "They are harmonic, from the vibrations of 5 atoms at and around the reacting bonds, with all the others held. Each is for r²SCAN+rVV10's own states, and needn't suit a method whose value is between others.", "warnings": "The optimiser's points go through the program's interface for dynamics, which can warn of a trajectory's energy whenever the search jumps to an unrelated structure. A real change of electronic state at a given structure shows against its single point, and is then listed as a doubt."}, "known_errors": ["This sort of step hasn't been checked against measurements. Where 17 of our saddles' energies from the gas were set against experiments, mostly for small molecules on silicon and metals, r²SCAN+rVV10 was off by 0.38 eV on average (70% of their mean size), and too low in 16. On the same structures the error was 0.30 eV (55%) in rev-vdW-DF2, 0.28 eV (51%) in RPBE.", "In 94 random steps of this kind, a second search with two to four times the tries found a path more than 0.1 eV lower, or one with no barrier, in 6, where barriers averaged 1.0 eV. Six slower ones hadn't ended, and neither search can find a mechanism that wasn't among its routes.", "On our structures, mostly of non-metals, VASP's single points repeated 133 of r²SCAN+rVV10's barriers to 0.008 eV on average (1% of their mean size), and 159 reaction energies to 0.012 eV (1%). A finer k-mesh moved such values by under 0.01 eV on average (under 1%), and by 0.17 eV at most.", "Energies are electronic ones, extrapolated to no smearing, with no zero-point, thermal or entropy terms and no spin–orbit coupling. They hold for this slab and coverage, and the slab's size wasn't varied for this case."], "reacting_bonds": {"site_and_mechanism": "the group's Cl leaves with one of its own H atoms", "bonds_to_form": ["Cl85–H86"], "bonds_to_break": ["Si84–Cl85", "Si84–H86"]}, "outcome": "One saddle was found on the path. The path's largest rise is from the surface before the step to the products apart.", "values": [{"quantity": "barrier", "definition": "The energy of the saddle less that of the surface before the step.", "eV": {"r²SCAN+rVV10": 2.74, "CCSD(T) on a cluster": 3.11, "HSE06-D3(BJ)": 2.76, "rev-vdW-DF2": 2.47, "RPBE": 2.5, "ωB97M-V": 3.1}, "agreement": "The slab's 4 methods with dispersion span 0.63 eV, or 23% of r²SCAN+rVV10's value.", "zero_point_term_to_add_eV": {"r²SCAN+rVV10": -0.13}}, {"quantity": "reverse barrier", "definition": "The energy of the saddle less that of the path's end.", "eV": {"r²SCAN+rVV10": 0.04, "CCSD(T) on a cluster": 0.21, "HSE06-D3(BJ)": 0.16, "rev-vdW-DF2": 0.08, "RPBE": 0.14, "ωB97M-V": 0.23}, "agreement": "The slab's 4 methods with dispersion span 0.19 eV.", "zero_point_term_to_add_eV": {"r²SCAN+rVV10": -0.05}}, {"quantity": "largest rise", "definition": "Each method's own largest rise from one state to a later one, between the reactants and the products, among the states that it calculated. In r²SCAN+rVV10 it's from the surface before the step to the products apart.", "eV": {"r²SCAN+rVV10": 2.98, "CCSD(T) on a cluster": 3.11, "HSE06-D3(BJ)": 2.91, "rev-vdW-DF2": 2.66, "RPBE": 2.5, "ωB97M-V": 3.1}, "agreement": "The slab's 4 methods with dispersion span 0.44 eV, or 15% of r²SCAN+rVV10's value.", "zero_point_term_to_add_eV": {"r²SCAN+rVV10": -0.11}}, {"quantity": "reaction energy", "definition": "The energy of the products apart less that of the surface before the step. It's negative where the step releases energy. The surface after was relaxed from this path's end, and may not be in its lowest form.", "eV": {"r²SCAN+rVV10": 2.98, "CCSD(T) on a cluster": 3.04, "HSE06-D3(BJ)": 2.91, "rev-vdW-DF2": 2.66, "RPBE": 2.43, "ωB97M-V": 3.02}, "agreement": "The slab's 4 methods with dispersion agree on the sign, and span 0.36 eV, or 12% of r²SCAN+rVV10's value. RPBE, without dispersion, has the same sign as r²SCAN+rVV10.", "zero_point_term_to_add_eV": {"r²SCAN+rVV10": -0.11}}, {"quantity": "reaction energy to the lowest product found", "definition": "The same equation's energy, to the lowest product of a separate search over sites and conformers, which a learned potential proposed and DFT relaxed. No path to that product was calculated. This case's series take this value. Its route or site, before it relaxed: the group's Cl leaves with one of its own H atoms. In it Si84 is bonded to H87, H79 and Ge5.", "eV": {"r²SCAN+rVV10": 2.9, "HSE06-D3(BJ)": 2.84, "rev-vdW-DF2": 2.59, "RPBE": 2.36, "ωB97M-V": 3.02}, "agreement": "The slab's 4 methods with dispersion agree on the sign, and span 0.43 eV, or 15% of r²SCAN+rVV10's value. RPBE, without dispersion, has the same sign as r²SCAN+rVV10."}, {"quantity": "reaction energy before anything leaves", "definition": "The energy of the path's end less that of the surface before the step.", "eV": {"r²SCAN+rVV10": 2.69, "CCSD(T) on a cluster": 2.9, "HSE06-D3(BJ)": 2.6, "rev-vdW-DF2": 2.39, "RPBE": 2.36, "ωB97M-V": 2.88}, "agreement": "The slab's 4 methods with dispersion agree on the sign, and span 0.49 eV, or 18% of r²SCAN+rVV10's value. RPBE, without dispersion, has the same sign as r²SCAN+rVV10.", "zero_point_term_to_add_eV": {"r²SCAN+rVV10": -0.09}}, {"quantity": "desorption energy of what leaves", "definition": "The energy of the products apart less that of the path's end. It includes the surface's relaxation afterwards, and no barrier to it was searched for.", "eV": {"r²SCAN+rVV10": 0.29, "CCSD(T) on a cluster": 0.13, "HSE06-D3(BJ)": 0.31, "rev-vdW-DF2": 0.27, "RPBE": 0.08, "ωB97M-V": 0.15}, "agreement": "The slab's 4 methods with dispersion agree on the sign, and span 0.16 eV, or 55% of r²SCAN+rVV10's value. RPBE, without dispersion, has the same sign as r²SCAN+rVV10.", "zero_point_term_to_add_eV": {"r²SCAN+rVV10": -0.03}}], "rate_constants": {"about": "log₁₀ of rates in s⁻¹ over one saddle at one site, by harmonic transition-state theory. Each takes its method's energies, and r²SCAN+rVV10's quantum vibrations of the atoms that the zero-point terms cover, with those under 50 cm⁻¹ raised to that. The spread is that of the methods with dispersion. It isn't the whole error, since tunnelling, other paths, anharmonic motion and the other atoms' entropy are left out. None is given where a barrier is too low for the theory, or from a molecule that the method binds by under 3kT. They haven't been checked against measurements, and aren't rates of growth or etching.", "tables": [{"of": "From the surface before the step over the saddle. The products lie above this saddle, so the whole step can be far slower.", "rates": [{"celsius": 400, "log10_per_second": {"r²SCAN+rVV10": -6.3, "CCSD(T) on a cluster": -9.1, "HSE06-D3(BJ)": -6.5, "rev-vdW-DF2": -4.3, "RPBE": -4.5, "ωB97M-V": -9.0}, "spread_in_decades": 4.8}, {"celsius": 600, "log10_per_second": {"r²SCAN+rVV10": -1.7, "CCSD(T) on a cluster": -3.9, "HSE06-D3(BJ)": -1.9, "rev-vdW-DF2": -0.2, "RPBE": -0.4, "ωB97M-V": -3.9}, "spread_in_decades": 3.7}, {"celsius": 800, "log10_per_second": {"r²SCAN+rVV10": 1.1, "CCSD(T) on a cluster": -0.6, "HSE06-D3(BJ)": 1.0, "rev-vdW-DF2": 2.4, "RPBE": 2.3, "ωB97M-V": -0.6}, "spread_in_decades": 3.0}, {"celsius": 1000, "log10_per_second": {"r²SCAN+rVV10": 3.1, "CCSD(T) on a cluster": 1.6, "HSE06-D3(BJ)": 3.0, "rev-vdW-DF2": 4.2, "RPBE": 4.1, "ωB97M-V": 1.7}, "spread_in_decades": 2.6}]}, {"of": "Backwards from the path's end over the saddle. The molecule can desorb instead, so this doesn't rank gases by how readily they react.", "rates": [{"celsius": 400, "log10_per_second": {"r²SCAN+rVV10": null, "CCSD(T) on a cluster": null, "HSE06-D3(BJ)": 11.7, "rev-vdW-DF2": null, "RPBE": null, "ωB97M-V": null}}, {"celsius": 600, "log10_per_second": {"r²SCAN+rVV10": null, "CCSD(T) on a cluster": null, "HSE06-D3(BJ)": 11.9, "rev-vdW-DF2": null, "RPBE": null, "ωB97M-V": null}}, {"celsius": 800, "log10_per_second": {"r²SCAN+rVV10": null, "CCSD(T) on a cluster": null, "HSE06-D3(BJ)": 12.0, "rev-vdW-DF2": null, "RPBE": null, "ωB97M-V": null}}]}]}, "notes": ["HSE06-D3(BJ)'s values are less sure, since the program warned of the saddle (dispersion reference change)."], "states": {"about": "All of these are r²SCAN+rVV10's, unless a key names another method. An atom's number is its place in the cell, and a bonded neighbour is any atom within about 1.3 times the sum of the covalent radii, which at a saddle can be a mere contact. Energies count from the surface before the step, with any arriving gas far away. An imaginary wavenumber is from DFT's curvature along a direction that the optimiser's model gave, so its size is a lower limit. Stiff vibrations are the harmonic ones above 1300 cm⁻¹, of the atoms around the reacting bonds alone. Bader's charges are left out where their basins were doubtful, and on a slab with covalent bonds between like atoms, where their signs can mislead. Löwdin's are on another scale, and are too positive by the electrons that their orbitals miss, as their mean shows. A slab's gap and edges are those of the whole thin slab at its k-points, surface states and underside included, so they aren't the material's own. Those points omit Γ, so they can overstate even the slab's gap, and serve only to compare states. Where a molecule has no bound empty level, its LUMO is a state of its box. The dipole is the whole cell's, and is positive where its positive end is on top.", "in_order": [{"state": "the surface before the step", "is": "a minimum", "energy_eV": 0.0, "lengths_Å": {"Cl85–H86": 2.88, "Si84–Cl85": 2.07, "Si84–H86": 1.48}, "stiff_vibrations_per_cm": [2212, 2246], "bonded_neighbours_Å": {"Si84": "H86 1.48, H87 1.48, Cl85 2.07, Ge5 2.39", "Cl85": "Si84 2.07", "H86": "Si84 1.48"}, "loewdin_charges_e": {"Si84": 0.66, "Cl85": -0.25, "H86": -0.08, "mean of all atoms": 0.04}, "gap_eV": {"r²SCAN+rVV10": 2.03, "HSE06-D3(BJ)": 2.47}, "band_edges_from_the_vacuum_eV": {"r²SCAN+rVV10": {"highest_filled": -5.5, "lowest_empty": -3.46}, "HSE06-D3(BJ)": {"highest_filled": -5.74, "lowest_empty": -3.27}}, "dipole_e_Å": -0.15}, {"state": "the path's start", "is": "a minimum", "energy_eV": 0.0, "lengths_Å": {"Cl85–H86": 2.88, "Si84–Cl85": 2.07, "Si84–H86": 1.48}}, {"state": "the saddle", "is": "a saddle", "energy_eV": 2.74, "lengths_Å": {"Cl85–H86": 1.51, "Si84–Cl85": 2.86, "Si84–H86": 1.72}, "angles_deg": {"Si84–Cl85–H86": 30, "Si84–H86–Cl85": 124}, "imaginary_wavenumber_per_cm": 309, "stiff_vibrations_per_cm": [2120], "bonded_neighbours_Å": {"Si84": "H87 1.50, H86 1.72, Ge5 2.43", "Cl85": "H86 1.51", "H86": "Cl85 1.51, Si84 1.72"}, "loewdin_charges_e": {"Si84": 0.27, "Cl85": -0.29, "H86": 0.14, "mean of all atoms": 0.04}, "gap_eV": {"r²SCAN+rVV10": 1.71, "HSE06-D3(BJ)": 2.17}, "dipole_e_Å": -0.4}, {"state": "the path's end", "is": "a minimum", "energy_eV": 2.69, "lengths_Å": {"Cl85–H86": 1.34, "Si84–Cl85": 3.47, "Si84–H86": 2.17}, "stiff_vibrations_per_cm": [2044, 2092], "bonded_neighbours_Å": {"Si84": "H87 1.51, H78 1.80, Ge5 2.46", "Cl85": "H86 1.34", "H86": "Cl85 1.34"}, "loewdin_charges_e": {"Si84": 0.16, "Cl85": -0.26, "H86": 0.19, "mean of all atoms": 0.04}, "gap_eV": {"r²SCAN+rVV10": 1.59, "HSE06-D3(BJ)": 2.06}, "dipole_e_Å": -0.41, "other_bonds_since_the_reactants": "H78–Si84 formed"}, {"state": "the surface after the step", "is": "a minimum", "stiff_vibrations_per_cm": [2024], "bonded_neighbours_Å": {"Si84": "H87 1.52, H78 1.83, Ge5 2.48"}, "loewdin_charges_e": {"Si84": 0.12, "mean of all atoms": 0.04}, "gap_eV": {"r²SCAN+rVV10": 1.63, "HSE06-D3(BJ)": 2.12}, "band_edges_from_the_vacuum_eV": {"r²SCAN+rVV10": {"highest_filled": -5.32, "lowest_empty": -3.68}, "HSE06-D3(BJ)": {"highest_filled": -5.55, "lowest_empty": -3.43}}, "dipole_e_Å": -0.09, "other_bonds_since_the_reactants": "H78–Si84 formed"}, {"state": "the leaving gas", "is": "a molecule of HCl", "lengths_Å": {"Cl85–H86": 1.28}, "stiff_vibrations_per_cm": [2972], "bonded_neighbours_Å": {"Cl85": "H86 1.28", "H86": "Cl85 1.28"}, "loewdin_charges_e": {"Cl85": -0.19, "H86": 0.28, "mean of all atoms": 0.05}, "homo_lumo_gap_eV": {"r²SCAN+rVV10": 7.77, "HSE06-D3(BJ)": 8.29}}]}, "structures": {"about": "Positions in Å of the reacting groups and the atoms that hold them, with the vacuum along +z. The slab is periodic in its plane, so two bonded atoms may be printed a cell apart. The minima and saddles are r²SCAN+rVV10's.", "the path's start": "Ge5 5.78 2.74 14.95; H78 3.81 5.91 16.08; Si84 5.59 3.74 17.11; Cl85 6.73 2.59 18.40; H86 6.06 5.14 17.25; H87 4.19 3.64 17.57", "the saddle": "Ge5 5.70 2.86 14.96; H78 4.12 5.74 16.00; Si84 5.29 4.42 16.77; Cl85 7.21 3.15 18.46; H86 6.60 4.41 17.88; H87 4.06 3.79 17.37", "the path's end": "Ge5 5.69 2.90 15.00; H78 4.22 5.74 16.00; Si84 5.25 4.51 16.81; Cl85 8.15 4.57 18.71; H86 7.00 4.80 18.05; H87 3.95 3.84 17.21"}, "run_times": ["relaxations with the learned potential PET-MAD and D3(BJ) (87 atoms): 16 s on 8 vCPUs (AMD EPYC).", "search for the step's paths with the learned potential PET-MAD and D3(BJ) (87 atoms): 500 s on 16 vCPUs (AMD EPYC).", "r²SCAN+rVV10 relaxation in our DFT code, with the learned potential PET-MAD choosing the steps, 4 runs (85 to 87 atoms): 32 to 49 s each on 16 vCPUs (AMD EPYC).", "r²SCAN+rVV10 single point in our DFT code, with a search for lower electronic states, 8 runs (85 to 87 atoms): 74 to 267 s each on 16 vCPUs (AMD EPYC, Intel Xeon).", "r²SCAN+rVV10 search for saddles and their ends in our DFT code, with the learned potential PET-MAD choosing the steps (87 atoms): 375 s on 16 vCPUs (AMD EPYC).", "search for the lowest product with the learned potential PET-MAD and D3(BJ) (87 atoms): 87 s on 16 vCPUs (Intel Xeon).", "r²SCAN+rVV10 relaxation of a molecule in our DFT code, with the learned potential PET-MAD choosing the steps (2 atoms): 27 s on 8 vCPUs (AMD EPYC).", "r²SCAN+rVV10 single point of a molecule in our DFT code, with a search for lower electronic states (2 atoms): 21 s on 8 vCPUs (AMD EPYC).", "rev-vdW-DF2 single point in our DFT code, with a search for lower electronic states, 2 runs (85 to 87 atoms): 63 to 79 s each on 16 vCPUs (Intel Xeon).", "RPBE single point in our DFT code, with a search for lower electronic states, 2 runs (85 to 87 atoms): 43 to 55 s each on 16 vCPUs (AMD EPYC, AMD EPYC 9755).", "HSE06-D3(BJ) single point in our DFT code, with a search for lower electronic states (85 atoms): 17 s on one H100.", "ωB97M-V single point in our DFT code, with a search for lower electronic states, 2 runs (85 to 87 atoms): 37 to 43 s each on one H100.", "rev-vdW-DF2 single point of a molecule in our DFT code, with a search for lower electronic states (2 atoms): 16 s on 8 vCPUs (AMD EPYC).", "RPBE single point of a molecule in our DFT code, with a search for lower electronic states (2 atoms): 10 s on 8 vCPUs (AMD EPYC).", "HSE06-D3(BJ) single point of a molecule in our DFT code, with a search for lower electronic states (2 atoms): 14 s on 8 vCPUs (AMD EPYC).", "ωB97M-V single point of a molecule in our DFT code, with a search for lower electronic states (2 atoms): 42 s on 8 vCPUs (AMD EPYC).", "HSE06-D3(BJ) single point in our DFT code, with a search for lower electronic states (87 atoms): 15 s on one H200.", "rev-vdW-DF2 single points on 3 structures in our DFT code, with a search for lower electronic states (87 atoms): 105 s on 16 vCPUs (AMD EPYC).", "RPBE single points on 3 structures in our DFT code, with a search for lower electronic states (87 atoms): 130 s on 16 vCPUs (Intel Xeon).", "HSE06-D3(BJ) single points on 3 structures in our DFT code, with a search for lower electronic states (87 atoms): 50 s on one H100.", "ωB97M-V single points on 3 structures in our DFT code, with a search for lower electronic states (87 atoms): 121 s on one H100.", "r²SCAN+rVV10 force constants by finite differences in our DFT code, 4 runs (85 to 87 atoms): 145 to 286 s each on 16 vCPUs (AMD EPYC).", "r²SCAN+rVV10 force constants by finite differences in our DFT code (2 atoms): 35 s on 8 vCPUs (AMD EPYC).", "single points of a molecule or a capped cluster in HSE06-D3(BJ), ωB97M-V, r²SCAN+rVV10, in a triple-zeta basis, in our DFT code, 5 runs (2 to 13 atoms): 5 to 11 s each on 8 vCPUs (AMD EPYC, Intel Xeon).", "CCSD(T) of a molecule or a capped cluster in a triple-zeta basis, with MP2 in a quadruple-zeta one, in our DFT code, 5 runs (2 to 13 atoms): 5 to 46 s each on 8 vCPUs (AMD EPYC, Intel Xeon)."]}